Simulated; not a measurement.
{"formula": "ZnInGaO4", "crystal": "ordered InGaZnO4", "space_group": "R3m", "property": "how much a point defect lowers the lattice thermal conductivity", "of": {"defect": "a vacancy on O's site", "site": "3a (0, 0, 0.3548)", "charge": 2, "unpaired_electrons": 0, "masses_amu": {"O": 16.0}, "1e20_per_cm3_as_percent_of_the_atoms": 0.12}, "series": ["Defects on O's site in ordered InGaZnO4, at a charge of +2, as scatterers of heat", "A vacancy on O's site in ordered InGaZnO4, at 3a (0, 0, 0.3548), at each charge, as a scatterer of heat", "A vacancy on O's site in different crystals, at a charge of +2, as a scatterer of heat"], "method": {"programs": "VASP 6.6.1 for the forces, phono3py 4.13 for three-phonon scattering and the Boltzmann equation, FourPhonon 1.3 for four-phonon scattering, and our own scripts for the sum over the three lowest branches, isotope scattering (by Tamura's formula), relaxations, force constants and T-matrix", "steps": ["The defect was relaxed in r²SCAN from only 3 starting structures, which ended within 0.01 eV of each other, and the lowest was kept, so a lower structure may have been missed. Its charge and spin were chosen to give a closed shell, and we haven't checked that this charge is the stable one at any Fermi level.", "It was relaxed in r²SCAN in supercells of 63 and 175 sites, and from r²SCAN's structure in HSE06 and in PBEsol in 63, each at that method's own lattice constants, in a uniform background charge. Its distances and stretching constants are given for the large supercell in r²SCAN, and for the small one in the other two.", "In each of those, force constants were calculated for the first neighbours of the vacant site, and for any far-moved or spin-bearing atoms and their neighbours, by moves of ±0.02 Å, with symmetry used for equivalent atoms. HSE06 and PBEsol take the change from the small supercell to the large one from r²SCAN. Further out, to about 9 Å, the change in the force constants comes from the defect's strain and the pure crystal's third-order constants.", "Each phonon's rate of scattering is the T-matrix's, which holds to all orders for one defect in an endless crystal (after Mingo and others, 2010). It's averaged over the defect's orientations, multiplied by the concentration, and added to the phonon's other rates. A rate that is given for a frequency is a weighted mean over the phonons within about 12% of it, each scaled to it as the fourth power (or within about 20% and as the square, for the pure crystal's). So near a sharp resonance it can be far from the rate at that very frequency. Mass and bonds interfere, so their separate parts don't add up to the whole. A resonance here is a frequency at which one scattering channel's phase shift rises through an odd multiple of π/2, where that channel scatters as strongly as it can. It may be sharp or very broad, and is counted only if the shift goes on by at least 0.1π before it falls back. The shifts are found with the crystal's spectrum smoothed over about 0.2% of its highest frequency, so a resonance that needs a sharper feature of that spectrum, such as a flat band's edge, isn't counted. In 200 tests on coarser grids of frequencies and wavevectors, 96% gave the same result within 3%. In the others the lowest resonance moved by up to 60%, or was found on only one grid.", "The pure crystal was relaxed in each method, at 0 K and with no thermal expansion. HSE06's was relaxed in r²SCAN with the hybrid's change in the forces and stress added, as found in a supercell of 63 atoms.", "Its harmonic force constants come from moving each atom by ±0.02 Å, in r²SCAN in a supercell of 224 atoms. HSE06's and PBEsol's are those, plus the method's own difference from r²SCAN in 63 atoms. Each supercell has one k-point, away from Γ, and a cutoff of 420 eV. The dipoles' long-range part has VASP's Born charges in PBEsol, and the electronic permittivity in r²SCAN from our DFT code. It's multiplied by 1.07 in HSE06 and 0.89 in PBEsol, as fitted to their distant force constants.", "Its third- and fourth-order constants were fitted to the forces in small, randomly shaken supercells, in r²SCAN and in PBEsol. HSE06 has no fit of its own. It takes r²SCAN's, with the third order multiplied by 0.97, the ratio of the two methods' cubic forces in one shaken supercell.", "The conductivity is the lattice's alone, with three-phonon, four-phonon and natural isotope scattering, and is a mean over directions unless one is named. Relaxation times were summed over a mesh of 4,761 wavevectors, except in the three lowest branches, which our own script summed over 6,000 distinct ones that crowd towards Γ. There the three- and four-phonon rates are interpolated, with the three-phonon ones near Γ calculated on meshes two and four times as fine. For longer waves than were calculated, both are taken to fall as the square of the frequency. What the full solution of the Boltzmann equation adds to the relaxation times' result was taken from a mesh of 729 wavevectors, and the tunnelling between branches was added."], "known_error": "This method missed our pass mark against measurements at 300 K. For 11 impurities that give few free carriers, r²SCAN's added thermal resistivity is typically off by a factor of 1.6, either way, where the mark was 1.5. The worst three are off by 2.5 to 3, and the conductivity itself typically by 22%. Of 21 pairs of their samples that differ clearly, 15 are in the right order. A twelfth impurity gave no result. No oxide is in that check. It's much worse for dopants that give free carriers. For five in Si, 3C-SiC and GaN, the measured added resistivity is typically four times r²SCAN's, and can be far more, probably because the carriers' own scattering is left out. So these values aren't those of a crystal with that many free carriers. The change in the force constants is cut off beyond the nearest atoms, in every method alike. Against r²SCAN's own forces for a frozen sound wave, on ten dopants, that put the bonds' part of the scattering off by about 10% in the middle of the acoustic band, and by a typical factor of 1.5 (2.7 at worst) at the lowest frequencies tested, either way. Against published calculations of 12 defects, r²SCAN's added resistivity is within 40% for nine. For three shallow dopants it's about two to four times smaller than theirs, which we haven't explained."}, "results": {"r²SCAN": {"mean_conductivity_at_300_K_without_free_carriers_W_per_m_K": {"pure": 24.6, "1e17 per cm³": 24.6, "1e18 per cm³": 24.5, "1e19 per cm³": 23.5, "1e20 per cm³": 18.8, "1e21 per cm³": 10.8}, "defects_per_cm3_that_lower_it_by": {"a tenth": 2.6e+19, "half": 6.5e+20}, "with_1e20_defects_per_cm3": {"fall_at_300_K_percent": 24, "added_thermal_resistivity_at_300_K_m_K_per_kW": 12, "other_conductivities_W_per_m_K": {"across c, at 300 K": {"pure": 27.8, "with_defects": 20.9}, "along c, at 300 K": {"pure": 18.2, "with_defects": 14.8}, "at 200 K": {"pure": 43.5, "with_defects": 29.8}, "at 400 K": {"pure": 17.2, "with_defects": 14.0}, "at 600 K": {"pure": 10.6, "with_defects": 9.2}, "with boundaries that limit free paths to 20 nm, at 300 K": {"pure": 5.76, "with_defects": 4.72}, "with boundaries that limit free paths to 100 nm, at 300 K": {"pure": 10.4, "with_defects": 7.61}, "with boundaries that limit free paths to 1000 nm, at 300 K": {"pure": 17.0, "with_defects": 12.0}}, "below_which_half_of_the_heat_is_carried_by_relaxation_times_at_300_K": {"frequency_THz": {"pure": 1.7}, "free_path_nm": {"pure": 180}}, "mean_scattering_rates_of_phonons_at_300_K_per_ns": {"0.5 THz": {"by_the_defects": 0.052, "in_the_pure_crystal": 1.8}, "1 THz": {"by_the_defects": 0.83, "in_the_pure_crystal": 8.0}, "1.5 THz": {"by_the_defects": 4.7, "in_the_pure_crystal": 21}, "2 THz": {"by_the_defects": 37, "in_the_pure_crystal": 37}, "3 THz": {"by_the_defects": 95, "in_the_pure_crystal": 130}, "4 THz": {"by_the_defects": 70, "in_the_pure_crystal": 170}}}, "lowest_resonance": {"frequency_THz": 2.3}, "the_neighbours_of_the_empty_site": [{"to": "1 Ga", "distance_Å": 2.27}, {"to": "3 Zn", "distance_Å": 2.41}, {"to": "3 O", "distance_Å": 2.49}], "O's_neighbours_in_the_pure_crystal": [{"to": "1 Ga", "distance_Å": 1.97, "stretching_constant_eV_per_Å2": 5.3}, {"to": "3 Zn", "distance_Å": 2.0, "stretching_constant_eV_per_Å2": 4.9}]}, "HSE06": {"mean_conductivity_at_300_K_without_free_carriers_W_per_m_K": {"pure": 25.5, "1e17 per cm³": 25.5, "1e18 per cm³": 25.3, "1e19 per cm³": 24.2, "1e20 per cm³": 19.2, "1e21 per cm³": 10.8}, "defects_per_cm3_that_lower_it_by": {"a tenth": 2.4e+19, "half": 5.8e+20}, "with_1e20_defects_per_cm3": {"fall_at_300_K_percent": 25, "added_thermal_resistivity_at_300_K_m_K_per_kW": 13, "other_conductivities_W_per_m_K": {"across c, at 300 K": {"pure": 28.7, "with_defects": 21.2}, "along c, at 300 K": {"pure": 19.1, "with_defects": 15.1}, "at 200 K": {"pure": 44.8, "with_defects": 29.9}, "at 400 K": {"pure": 17.8, "with_defects": 14.2}, "at 600 K": {"pure": 11.0, "with_defects": 9.45}, "with boundaries that limit free paths to 20 nm, at 300 K": {"pure": 5.88, "with_defects": 4.79}, "with boundaries that limit free paths to 100 nm, at 300 K": {"pure": 10.7, "with_defects": 7.71}, "with boundaries that limit free paths to 1000 nm, at 300 K": {"pure": 17.4, "with_defects": 12.1}}, "below_which_half_of_the_heat_is_carried_by_relaxation_times_at_300_K": {"frequency_THz": {"pure": 1.7}, "free_path_nm": {"pure": 180}}, "mean_scattering_rates_of_phonons_at_300_K_per_ns": {"0.5 THz": {"by_the_defects": 0.062, "in_the_pure_crystal": 1.7}, "1 THz": {"by_the_defects": 1.0, "in_the_pure_crystal": 8.2}, "1.5 THz": {"by_the_defects": 5.7, "in_the_pure_crystal": 20}, "2 THz": {"by_the_defects": 36, "in_the_pure_crystal": 35}, "3 THz": {"by_the_defects": 87, "in_the_pure_crystal": 120}, "4 THz": {"by_the_defects": 74, "in_the_pure_crystal": 170}}}, "lowest_resonance": {"frequency_THz": 2.4}, "the_neighbours_of_the_empty_site": [{"to": "1 Ga", "distance_Å": 2.27}, {"to": "2 Zn", "distance_Å": 2.34}, {"to": "1 Zn", "distance_Å": 2.39}, {"to": "3 O", "distance_Å": 2.51}], "O's_neighbours_in_the_pure_crystal": [{"to": "1 Ga", "distance_Å": 1.97, "stretching_constant_eV_per_Å2": 4.7}, {"to": "3 Zn", "distance_Å": 2.0, "stretching_constant_eV_per_Å2": 4.9}]}, "PBEsol": {"mean_conductivity_at_300_K_without_free_carriers_W_per_m_K": {"pure": 23.3, "1e17 per cm³": 23.3, "1e18 per cm³": 23.2, "1e19 per cm³": 22.3, "1e20 per cm³": 17.9, "1e21 per cm³": 10.2}, "defects_per_cm3_that_lower_it_by": {"a tenth": 2.7e+19, "half": 6.5e+20}, "with_1e20_defects_per_cm3": {"fall_at_300_K_percent": 23, "added_thermal_resistivity_at_300_K_m_K_per_kW": 13, "other_conductivities_W_per_m_K": {"across c, at 300 K": {"pure": 26.2, "with_defects": 19.8}, "along c, at 300 K": {"pure": 17.5, "with_defects": 14.1}, "at 200 K": {"pure": 41.0, "with_defects": 28.1}, "at 400 K": {"pure": 16.3, "with_defects": 13.3}, "at 600 K": {"pure": 10.2, "with_defects": 8.84}, "with boundaries that limit free paths to 20 nm, at 300 K": {"pure": 5.48, "with_defects": 4.49}, "with boundaries that limit free paths to 100 nm, at 300 K": {"pure": 9.81, "with_defects": 7.23}, "with boundaries that limit free paths to 1000 nm, at 300 K": {"pure": 16.0, "with_defects": 11.4}}, "below_which_half_of_the_heat_is_carried_by_relaxation_times_at_300_K": {"frequency_THz": {"pure": 1.6}, "free_path_nm": {"pure": 190}}, "mean_scattering_rates_of_phonons_at_300_K_per_ns": {"0.5 THz": {"by_the_defects": 0.063, "in_the_pure_crystal": 1.9}, "1 THz": {"by_the_defects": 1.0, "in_the_pure_crystal": 8.4}, "1.5 THz": {"by_the_defects": 5.8, "in_the_pure_crystal": 22}, "2 THz": {"by_the_defects": 55, "in_the_pure_crystal": 40}, "3 THz": {"by_the_defects": 97, "in_the_pure_crystal": 120}, "4 THz": {"by_the_defects": 64, "in_the_pure_crystal": 190}}}, "lowest_resonance": {"frequency_THz": 2.3}, "the_neighbours_of_the_empty_site": [{"to": "1 Ga", "distance_Å": 2.26}, {"to": "2 Zn", "distance_Å": 2.34}, {"to": "1 Zn", "distance_Å": 2.39}, {"to": "3 O", "distance_Å": 2.49}], "O's_neighbours_in_the_pure_crystal": [{"to": "1 Ga", "distance_Å": 1.97, "stretching_constant_eV_per_Å2": 4.8}, {"to": "3 Zn", "distance_Å": 2.0, "stretching_constant_eV_per_Å2": 4.7}]}}, "agreement": "At 300 K, 1e20 of these defects per cm³ lower the mean conductivity by 24% in r²SCAN, 25% in HSE06 and 23% in PBEsol. So the methods agree closely on the added resistivity, whose largest value is 1.04 times the smallest. The lowest resonance is at 2.3 THz in r²SCAN, 2.4 THz in HSE06 and 2.3 THz in PBEsol.", "structure": {"host": {"cell_in_Å": {"r²SCAN": {"a": 3.317, "c": 25.809}, "HSE06": {"a": 3.313, "c": 25.837}, "PBEsol": {"a": 3.317, "c": 25.791}}, "sites_in_r²SCAN": [["Zn", "3a", 0.0, 0.0, -0.0004], ["In", "3a", 0.0, 0.0, 0.2153], ["Ga", "3a", 0.0, 0.0, 0.4313], ["O", "3a", 0.0, 0.0, 0.0973], ["O", "3a", 0.0, 0.0, 0.3548], ["O", "3a", 0.0, 0.0, 0.507], ["O", "3a", 0.0, 0.0, 0.9232]], "starting_structure": "a calculated one from the Materials Project"}, "nearby_atoms_in_r²SCAN_in_Å_from_the_empty_site_with_x_along_a_and_y_in_the_plane_of_a_and_b": [["Ga", 0.0, 0.0, 2.27], ["Zn", -2.01, 1.16, -0.65], ["Zn", 0.0, -2.32, -0.65], ["Zn", 2.01, 1.16, -0.65], ["O", -1.55, 0.9, 1.73], ["O", 0.0, -1.79, 1.73], ["O", 1.55, 0.9, 1.73], ["O", -1.65, 0.95, -2.51], ["O", 0.0, -1.91, -2.51], ["O", 1.65, 0.95, -2.51], ["O", 1.71, -2.91, -0.01], ["O", 1.67, 2.93, -0.01], ["O", -1.67, 2.93, -0.01], ["O", 3.37, -0.02, -0.01], ["O", -3.37, -0.02, -0.01], ["O", -1.71, -2.91, -0.01]]}, "notes": {"on all the methods": ["These values are for this defect alone, spread at random, with no clusters or precipitates. The higher concentrations may be far more than the crystal can dissolve.", "A charged defect comes with free carriers or with other defects that balance its charge, and their own scattering is left out, as is any heat that carriers conduct. For a shallow dopant, the free carriers can scatter more than the dopant does.", "The charge's pull on the ions is included only within the supercell. In 16 tests in r²SCAN, carrying it on to 11 Å by Coulomb's law typically raised the added resistivity by about 10% (from −4 to +21%), so it's probably a little low here, unless other charges screen that pull. The rates at the lowest frequencies typically rose by half, and at most nearly threefold, while some others fell. In 56 more tests it moved the lowest resonance by over 10% in about a tenth, and at most by a factor of two.", "In r²SCAN the defect has less symmetry in the small supercell than in the large one. So where HSE06 and PBEsol split neighbours or stiffnesses that are alike in r²SCAN, that's probably their small supercell's doing.", "Spin–orbit coupling is left out.", "In r²SCAN, the added resistivity at 1e20 per cm³ changes by 0.17% without the finest mesh of wavevectors, by relaxation times.", "The real material's atoms are disordered, which scatters phonons strongly. This ordered model conducts much better, so a defect lowers its conductivity by a larger share.", "The pure crystal's own force constants and scattering rates were calculated once beforehand, in 1,491 core-hours, which the runs below leave out.", "VASP prints its BRMIX warning once in a charged cell's first, rough run, since that starts from neutral atoms' density. That one is harmless."]}, "run_times": ["r²SCAN relaxation in VASP, 4 runs (62 atoms): 268 to 1,583 s each on 16 vCPUs (AMD EPYC, Intel Xeon).", "r²SCAN force constants in VASP, 2 runs (62 atoms): 2,670 to 2,986 s each on 16 vCPUs (AMD EPYC).", "the change in the force constants, and the supercell's stability, 4 runs: 2 s each on 4 vCPUs (AMD EPYC).", "r²SCAN relaxation in VASP, 2 runs (174 atoms): 965 to 1,736 s each on 32 vCPUs (AMD EPYC).", "r²SCAN force constants in VASP, 5 runs (174 atoms): 1,833 to 3,964 s each on 32 vCPUs (AMD EPYC, Intel Xeon).", "the T-matrix, and the Boltzmann equation in phono3py, 3 runs: 173 to 244 s each on 16 vCPUs (AMD EPYC, Intel Xeon).", "the scattering's phase shifts, for any resonances, 3 runs: 77 to 93 s each on 16 vCPUs (Intel Xeon).", "HSE06 relaxation in VASP (62 atoms): 1,005 s on 16 vCPUs (AMD EPYC).", "HSE06 force constants in VASP, 6 runs (62 atoms): 1,787 to 2,567 s each on 16 vCPUs (AMD EPYC, Intel Xeon).", "PBEsol relaxation in VASP (62 atoms): 172 s on 16 vCPUs (AMD EPYC).", "PBEsol force constants in VASP (62 atoms): 1,196 s on 16 vCPUs (Intel Xeon)."]}